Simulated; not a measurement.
{"material": "amorphous SiO₂/largely crystalline HfO₂ with an oxide layer of 50% Gd and 50% Ta", "family": "dipole layers between amorphous silica and largely crystalline hafnia", "design": {"dopant": "Gd", "codopant": "Ta", "share": 50}, "added_cations_1e14_per_cm2": {"Gd": 3.63, "Ta": 3.63}, "method": "Learned potentials made this structure. NEP89 quenched the two films, and PET-MAD relaxed them, and then, with every mass set to 25 u, melted the middle of the stack at 5000 K, held it at 3200 K for 4.5 ps, cooled it to 1400 K in 9 ps and then to 100 K, and relaxed it. r²SCAN in VASP at 420 eV (PAW, Γ point, dipole correction) then relaxed it for up to 12 steps, towards 0.12 eV/Å. Atoms tagged 0 stayed where the potentials put them, and those tagged 2 moved as one body. A threshold shift is the vacuum step of a blank, which is the same stack with a layer of HfO₂, less this stack's. The learned potential is poor for open 4f shells, so it melted Y in place of Gd, and only the DFT relaxation tells the two apart. There Gd is trivalent, with its 4f electrons held in the core, so their levels are left out of the gap. Our DFT code has no PAW file of Eu, Gd or Yb with 4f in the core, so VASP calculated these cells. The undoped ones are our DFT code's.", "check_against_measurements": "This method missed its check: for six elements, differences between mean shifts were 0.32 V off, where 0.25 was allowed and predicting no change gives 0.44. That supports a large change's direction, and not its size. The other quantities are unchecked. Measured with Gd alone, in other stacks: about −0.35 V from a cap of unknown dose, though +0.11 V without the gate's silicon overlayer (Caraveo-Frescas et al., Applied Physics Letters, 2012).", "limits": "There is no silicon channel, gate metal or fixed charge, and the layer was put at the interface by hand. The potentials have no explicit long-range electrostatics. PET-MAD's energies favour large dipoles more than r²SCAN's do, so it probably exaggerates differences between layers. The slab's free faces can set its gap. The melt's height is fixed by an assumed volume for each oxide, which the added thickness mostly repeats.", "note": "This is one small glass. Its step scatters from glass to glass by 0.6 to 1.2 V, depending on the layer, so only the mean of many is a prediction. A state's shares are of its weight inside VASP's PAW spheres, and another division would give other shares.", "zero_of_the_shifts": "The blank only adds HfO₂ to HfO₂, which should shift nothing, yet its vacuum step lies 0.26 ± 0.05 V from that of the stack with no layer, for an unknown cause. So the zero of these shifts is unsure by about that much, and those from the blank were mostly more negative than the measured ones. This layer's mean shift is negative from the blank and positive from the stack with no layer, so the calculation doesn't show which way it moves a threshold.", "threshold_shift_of_all_cells_V": {"mean": -0.164, "standard_error": 0.07, "cells": 128, "mean_from_the_stack_with_no_layer": 0.1}, "r2SCAN": {"vacuum_step_hafnia_less_silica_eV": -0.597, "slab_gap_eV": 3.54, "highest_filled_state_shares": {"O": 0.92, "Si": 0.0, "Hf": 0.08, "Gd": 0.0, "Ta": 0.0}, "lowest_empty_state_shares": {"O": 0.15, "Si": 0.01, "Hf": 0.1, "Gd": 0.05, "Ta": 0.69}, "threshold_shift_V": -1.078, "largest_force_left_eV_per_angstrom": 0.1, "dopants": {"Gd": {"effective_coordination_number": 5.9, "oxygen_bond_angstrom": 2.318, "share_of_its_oxygens_on_Si": 0.48, "share_of_its_oxygens_on_Hf": 0.43}, "Ta": {"effective_coordination_number": 4.94, "oxygen_bond_angstrom": 1.93, "share_of_its_oxygens_on_Si": 0.2, "share_of_its_oxygens_on_Hf": 0.65}}, "Si_O_Si_bridges": 41, "oxygens_on_one_Si": 14, "O_O_bonds": 0}, "structure_from_the_learned_potentials": {"cell_angstrom": [10.5, 10.5, 30.0], "elements": "O O O Si O O O Si Si Si O O O O Si O O O O O O O O O O Si Si O O O Si Si O Si O O Si O O O Si Si Si O Si O O Si O O O O O O O O Si O Si O O Si Si O Si O Si Si O Si O O O Hf O O Hf O O Hf O O O Hf O O Hf Hf Hf O O Hf Hf O O O Hf Hf O O O O O O O Hf O Hf Hf Hf O O O O O O O Hf O O Hf O O Hf O Hf O O O Hf Hf O Hf O O O O O O O O Hf Hf O O Gd O O O O Gd Gd Ta Ta O Ta O O O O O Ta O O O O O Gd", "tags": "100111011010110110000010100110101110001000001010011100100010110000110111221221111112122221112211212222122111121212221111221121111111212112222121111111111111111111111111", "positions_angstrom": [[6.415, 9.301, 12.589], [8.244, 7.063, 5.35], [1.873, 1.411, 7.169], [5.472, 3.911, 11.487], [1.869, 3.09, 12.87], [2.441, 6.361, 10.375], [1.326, 9.439, 7.438], [6.792, 6.594, 10.777], [9.889, 2.693, 9.804], [7.905, 9.722, 8.646], [8.857, 3.587, 13.021], [9.821, 8.393, 6.628], [7.909, 7.238, 11.751], [1.118, 6.919, 12.605], [4.308, 3.884, 6.559], [2.27, 0.632, 11.876], [6.024, 3.158, 10.116], [9.495, 9.501, 8.975], [7.973, 9.884, 5.435], [5.726, 4.216, 5.835], [7.394, 2.097, 5.702], [3.8, 10.243, 7.664], [8.043, 1.178, 13.528], [7.485, 3.846, 7.752], [7.394, 5.959, 9.433], [7.238, 3.66, 6.139], [0.405, 1.994, 6.919], [0.825, 2.527, 10.538], [5.964, 5.459, 11.574], [1.698, 5.361, 7.905], [3.278, 2.131, 14.92], [2.68, 9.256, 8.286], [3.446, 5.998, 12.89], [3.082, 9.93, 11.199], [8.794, 1.991, 10.832], [7.784, 0.582, 7.765], [1.443, 4.853, 6.375], [3.001, 4.612, 5.864], [5.794, 3.409, 12.961], [8.394, 4.509, 5.36], [8.338, 4.94, 8.61], [3.43, 1.327, 7.559], [1.965, 6.646, 8.844], [0.536, 7.417, 8.902], [5.957, 9.325, 10.999], [4.382, 4.26, 8.162], [9.368, 4.219, 9.632], [0.031, 8.687, 8.031], [7.431, 8.528, 7.607], [2.333, 9.689, 9.793], [4.649, 10.257, 10.943], [4.183, 1.345, 13.871], [0.649, 3.451, 6.282], [0.347, 5.81, 5.572], [7.098, 9.906, 10.018], [4.195, 2.248, 6.472], [9.213, 5.822, 5.887], [9.158, 5.789, 7.514], [3.631, 0.578, 17.394], [9.852, 1.128, 6.038], [10.11, 5.812, 14.441], [1.329, 1.933, 11.962], [8.248, 0.815, 6.211], [3.086, 7.684, 8.226], [8.273, 8.459, 6.192], [10.147, 2.132, 8.314], [2.605, 6.951, 11.881], [4.497, 3.28, 9.454], [3.798, 1.894, 9.031], [8.895, 2.069, 12.464], [3.068, 8.505, 11.983], [5.708, 7.794, 10.502], [9.222, 1.021, 22.374], [5.298, 9.858, 23.075], [9.986, 7.829, 15.877], [4.024, 2.715, 24.272], [5.497, 6.179, 22.762], [9.525, 7.887, 21.823], [10.237, 5.67, 20.62], [8.432, 6.966, 20.019], [7.623, 0.263, 19.15], [6.646, 4.014, 15.404], [0.498, 2.488, 20.751], [2.918, 7.741, 24.019], [9.332, 8.844, 13.534], [1.13, 4.391, 22.579], [5.391, 2.645, 22.732], [7.852, 0.979, 23.91], [0.46, 6.388, 22.562], [8.587, 5.246, 16.531], [1.862, 7.006, 15.295], [9.448, 3.815, 20.067], [2.678, 4.394, 23.882], [3.478, 9.696, 24.467], [8.974, 3.762, 22.033], [7.292, 6.867, 21.72], [0.059, 2.59, 22.839], [0.887, 2.675, 17.037], [6.097, 8.127, 23.564], [6.946, 5.966, 24.259], [3.884, 4.298, 22.236], [6.412, 4.364, 22.355], [10.419, 1.406, 12.723], [8.812, 9.5, 23.872], [1.223, 8.336, 23.109], [1.483, 5.681, 19.453], [3.544, 3.765, 14.871], [5.9, 0.617, 20.066], [8.347, 4.831, 14.492], [8.073, 7.6, 23.434], [5.37, 2.517, 20.563], [9.22, 2.648, 24.392], [2.661, 9.871, 20.147], [1.547, 2.724, 24.444], [1.648, 6.15, 24.323], [1.202, 0.732, 22.904], [5.372, 9.436, 20.952], [0.046, 5.989, 16.67], [9.682, 2.172, 16.146], [4.934, 6.267, 20.655], [10.309, 9.829, 22.31], [3.951, 7.768, 22.36], [10.444, 10.026, 20.374], [7.17, 4.034, 17.541], [6.235, 0.036, 24.65], [8.352, 8.275, 17.079], [2.299, 1.318, 18.045], [2.809, 4.286, 19.477], [3.99, 7.657, 18.463], [3.715, 8.198, 20.386], [4.651, 4.419, 20.085], [4.167, 1.664, 16.3], [7.984, 4.292, 23.757], [1.724, 1.746, 15.351], [6.515, 0.917, 22.345], [2.013, 6.982, 20.818], [0.188, 4.31, 18.381], [6.745, 2.731, 24.24], [9.376, 6.024, 23.77], [3.901, 0.919, 22.396], [4.103, 6.007, 24.281], [1.284, 0.8, 19.854], [2.777, 1.115, 24.043], [7.352, 8.034, 18.743], [8.977, 10.139, 16.706], [1.71, 4.859, 13.944], [7.253, 8.444, 15.351], [4.522, 6.868, 15.816], [10.358, 1.459, 18.443], [3.92, 3.87, 10.875], [10.118, 0.484, 14.754], [5.041, 5.306, 14.315], [7.595, 8.142, 13.506], [0.519, 7.897, 14.201], [3.229, 9.624, 16.702], [8.53, 1.176, 17.792], [7.118, 6.276, 13.968], [1.104, 4.371, 16.022], [9.682, 7.105, 18.262], [8.156, 2.81, 18.878], [1.213, 9.551, 14.356], [3.228, 7.693, 16.786], [1.775, 6.63, 17.72], [7.097, 1.95, 16.798], [7.958, 5.157, 19.35], [4.784, 0.388, 18.484], [5.448, 4.411, 18.244], [6.143, 1.896, 14.596]]}, "structure_after_r2SCAN": {"cell_angstrom": [10.5, 10.5, 30.0], "elements": "O O O Si O O O Si Si Si O O O O Si O O O O O O O O O O Si Si O O O Si Si O Si O O Si O O O Si Si Si O Si O O Si O O O O O O O O Si O Si O O Si Si O Si O Si Si O Si O O O Hf O O Hf O O Hf O O O Hf O O Hf Hf Hf O O Hf Hf O O O Hf Hf O O O O O O O Hf O Hf Hf Hf O O O O O O O Hf O O Hf O O Hf O Hf O O O Hf Hf O Hf O O O O O O O O Hf Hf O O Gd O O O O Gd Gd Ta Ta O Ta O O O O O Ta O O O O O Gd", "tags": "100111011010110110000010100110101110001000001010011100100010110000110111221221111112122221112211212222122111121212221111221121111111212112222121111111111111111111111111", "positions_angstrom": [[6.45, 9.25, 12.611], [8.244, 7.063, 5.35], [1.873, 1.411, 7.169], [5.52, 3.858, 11.482], [1.948, 2.979, 12.874], [2.448, 6.328, 10.362], [1.326, 9.439, 7.438], [6.811, 6.563, 10.784], [9.896, 2.682, 9.81], [7.905, 9.722, 8.646], [8.935, 3.491, 13.062], [9.821, 8.393, 6.628], [7.951, 7.214, 11.722], [1.172, 6.832, 12.616], [4.308, 3.884, 6.559], [2.271, 0.556, 11.871], [6.045, 3.127, 10.085], [9.495, 9.501, 8.975], [7.973, 9.884, 5.435], [5.726, 4.216, 5.835], [7.394, 2.097, 5.702], [3.8, 10.243, 7.664], [8.097, 1.069, 13.505], [7.485, 3.846, 7.752], [7.384, 5.953, 9.415], [7.238, 3.66, 6.139], [0.405, 1.994, 6.919], [0.834, 2.502, 10.545], [6.023, 5.402, 11.585], [1.698, 5.361, 7.905], [3.341, 2.014, 14.902], [2.68, 9.256, 8.286], [3.523, 5.944, 12.864], [3.107, 9.876, 11.203], [8.812, 1.96, 10.832], [7.784, 0.582, 7.765], [1.443, 4.853, 6.375], [3.001, 4.612, 5.864], [5.858, 3.311, 12.934], [8.394, 4.509, 5.36], [8.338, 4.94, 8.61], [3.43, 1.327, 7.559], [1.965, 6.646, 8.844], [0.536, 7.417, 8.902], [5.98, 9.285, 11.027], [4.382, 4.26, 8.162], [9.365, 4.208, 9.63], [0.031, 8.687, 8.031], [7.431, 8.528, 7.607], [2.349, 9.666, 9.796], [4.67, 10.215, 10.955], [4.221, 1.235, 13.825], [0.649, 3.451, 6.282], [0.347, 5.81, 5.572], [7.1, 9.874, 10.02], [4.195, 2.248, 6.472], [9.213, 5.822, 5.887], [9.158, 5.789, 7.514], [3.756, 0.503, 17.419], [9.852, 1.128, 6.038], [10.194, 5.723, 14.466], [1.354, 1.867, 11.949], [8.248, 0.815, 6.211], [3.086, 7.684, 8.226], [8.273, 8.459, 6.192], [10.147, 2.132, 8.314], [2.649, 6.888, 11.877], [4.51, 3.273, 9.452], [3.798, 1.894, 9.031], [8.938, 1.987, 12.464], [3.095, 8.447, 11.97], [5.713, 7.754, 10.533], [9.348, 0.89, 22.364], [5.424, 9.726, 23.065], [10.069, 7.734, 15.901], [4.151, 2.584, 24.263], [5.624, 6.047, 22.752], [9.652, 7.765, 21.822], [10.376, 5.564, 20.622], [8.554, 6.852, 20.037], [7.727, 0.202, 19.225], [6.765, 3.934, 15.41], [0.598, 2.354, 20.725], [3.044, 7.609, 24.009], [9.41, 8.75, 13.554], [1.256, 4.26, 22.57], [5.518, 2.514, 22.722], [7.978, 0.847, 23.9], [0.586, 6.256, 22.552], [8.694, 5.16, 16.546], [1.948, 6.921, 15.313], [9.584, 3.73, 20.093], [2.804, 4.263, 23.872], [3.605, 9.564, 24.458], [9.112, 3.64, 22.035], [7.427, 6.723, 21.721], [0.186, 2.458, 22.829], [0.989, 2.588, 17.072], [6.223, 7.995, 23.554], [7.072, 5.834, 24.25], [4.01, 4.167, 22.227], [6.538, 4.232, 22.345], [10.459, 1.329, 12.706], [8.938, 9.368, 23.863], [1.35, 8.204, 23.1], [1.612, 5.584, 19.451], [3.64, 3.648, 14.872], [5.984, 0.499, 20.1], [8.448, 4.755, 14.52], [8.199, 7.468, 23.424], [5.494, 2.395, 20.576], [9.347, 2.517, 24.382], [2.807, 9.746, 20.082], [1.673, 2.593, 24.434], [1.774, 6.018, 24.313], [1.328, 0.601, 22.894], [5.477, 9.301, 20.955], [0.148, 5.9, 16.687], [9.771, 2.115, 16.19], [5.07, 6.141, 20.655], [10.435, 9.697, 22.301], [4.077, 7.637, 22.351], [10.594, 9.89, 20.382], [7.313, 3.917, 17.557], [6.362, -0.096, 24.64], [8.425, 8.134, 17.092], [2.47, 1.306, 18.079], [2.964, 4.229, 19.463], [4.104, 7.512, 18.476], [3.844, 8.07, 20.389], [4.787, 4.297, 20.104], [4.269, 1.526, 16.253], [8.11, 4.16, 23.748], [1.796, 1.664, 15.371], [6.641, 0.786, 22.336], [2.146, 6.871, 20.811], [0.336, 4.19, 18.408], [6.872, 2.599, 24.23], [9.502, 5.893, 23.76], [4.028, 0.788, 22.386], [4.229, 5.875, 24.271], [1.405, 0.67, 19.84], [2.903, 0.983, 24.033], [7.478, 7.945, 18.782], [8.99, 10.008, 16.706], [1.78, 4.77, 13.948], [7.322, 8.313, 15.361], [4.616, 6.808, 15.814], [10.526, 1.212, 18.378], [3.958, 3.857, 10.882], [10.184, 0.416, 14.782], [5.132, 5.238, 14.337], [7.663, 8.076, 13.505], [0.6, 7.812, 14.229], [3.298, 9.545, 16.773], [8.627, 1.05, 17.824], [7.248, 6.185, 13.941], [1.194, 4.279, 16.043], [9.772, 6.987, 18.264], [8.391, 2.728, 18.841], [1.301, 9.469, 14.387], [3.319, 7.612, 16.812], [1.858, 6.552, 17.731], [7.196, 1.854, 16.831], [8.086, 5.044, 19.373], [4.947, 0.312, 18.467], [5.6, 4.241, 18.271], [6.2, 1.788, 14.614]]}, "run_times": ["melt and quench of 2 cells with the learned potential PET-MAD, 64 runs (168 atoms): 2,312 to 5,656 s each on 4 vCPUs (AMD EPYC, Intel Xeon).", "r²SCAN relaxation in VASP, 128 runs (168 atoms): 1,260 to 5,704 s each on 16 vCPUs (AMD EPYC, Intel Xeon).", "HSE06 single point in VASP, 4 runs (168 atoms): 2,047 to 4,325 s each on 16 vCPUs (AMD EPYC)."]}